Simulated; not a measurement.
{"title": "Later ligand exchange, on β-Si₃N₄(0001) with 6.0 NH₂ and 6.0 NH per nm²: first SiH₃(NiPr₂) binds at N–H and loses NiPr₂ as HNiPr₂; and in this step the grafted group loses H as H₂ to another N–H", "sort": "later ligand exchange", "process": "Steps of this sort occur in a precursor's half-cycle of atomic layer deposition. These molecules and this surface are one of many combinations that were calculated for comparison, and need not be a working process.", "equation": "N–H* + N–SiH₃* → (N)₂SiH₂* + H₂", "notation": "A star marks what is bound to the surface. The atoms before a grafted atom count the surface's hydrogens that its ligands have taken, and it may be bonded to more. NiPr₂ is diisopropylamido.", "surface": "β-Si₃N₄(0001) with 6.0 NH₂ and 6.0 NH per nm², carrying the product of N–H* + SiH₃(NiPr₂) → N–SiH₃* + HNiPr₂. Its Si atom is bonded to one NH of the face's own", "molecules": ["SiH₃(NiPr₂), (diisopropylamino)silane (DIPAS)", "H₂, hydrogen"], "series": [{"series": "on several surfaces: first SiH₃(NiPr₂) binds at X–H and loses NiPr₂ as HNiPr₂; and in this step the grafted group loses H as H₂ to another X–H", "what_changes": "the surface", "here": "β-Si₃N₄(0001) with 6.0 NH₂ and 6.0 NH per nm²"}], "method": {"slab": "The slab was cut from the bulk crystal, with five atomic planes. Its lowest layers are held at the bulk's places, and their cut bonds are capped with H. Its top was annealed with the learned potential PET-MAD-S 1.6, and r²SCAN+rVV10 then chose among several forms. The cell has r²SCAN+rVV10's own lattice constants. The crystal's own narrow channels run straight through the slab, to its held back. For this record DFT relaxed all but the 60 held atoms of the slab's 162 (Si₄₆N₆₉H₄₇), in a periodic cell of 13.16 by 13.16 Å at 120° (1.50 nm²) that is 22.5 Å high.", "dft": "Plane-wave PAW DFT in our DFT code, with a cutoff of 510 eV (around which the plane waves fade out), the Γ point alone, Gaussian smearing of 0.01 eV and a dipole correction. Each gas is one molecule in a box, at the same cutoff. Structures were converged on r²SCAN+rVV10's own forces, to 0.03 eV/Å unless a doubt says otherwise, by our optimiser, in which a learned potential only chooses the next point. Each energy is then a single point with a search for lower electronic states, magnetic ones included. The values in HSE06-D3(BJ), rev-vdW-DF2, RPBE and ωB97M-V are such single points on r²SCAN+rVV10's structures, and not those methods' own minima or saddles. RPBE has no dispersion term, so can put a state that dispersion binds, as it does a large adsorbed molecule, far too high.", "search": "Paths were searched with the potential PET-MAD (PET-MAD-S 1.6, learned from r²SCAN without spin), with D3(BJ) added. From 21 choices of reacting atoms it relaxed 248 poses with the bonds half made, tried to climb from 34 of them to saddles, and drove the bonds from 20 other starts, and found 46 paths, repeats included. The choices were of these sorts: at an NH bonded to two Si, with that group's own hydrogen; at an NH₂ bonded to one Si, with that group's own hydrogen; at an NH bonded to two Si, whose proton is passed on by an NH₂ bonded to one Si; at an NH₂ bonded to one Si, whose proton is passed on by an NH bonded to two Si. A second learned potential made 159 further searches for saddles. 5 of the lowest paths were then tried in DFT. The record gives one that runs downhill from the gas if there is one, and otherwise the lowest, preferring those without side reactions. Each saddle has a negative curvature in DFT, and was followed down on both sides. A lower path, or another reaction altogether, may exist.", "clusters": "A value “on a cluster” is the slab's in ωB97M-V, plus the named method's less ωB97M-V's on H16N4Si4, which is cut from each structure around the reacting atoms, with H on its 9 cut bonds. A gas is its own cluster. Those runs are our DFT code's, all-electron and scalar-relativistic, with the functionals in x2c-TZVPPall with added diffuse functions, and with no counterpoise correction. CCSD(T) is on restricted Hartree–Fock orbitals, with a frozen core and frozen natural orbitals, in x2c-TZVPPall, and MP2 adds the step to x2c-QZVPPall with diffuse functions, without extrapolating. Whatever the cluster leaves out, such as most of a molecule's binding by dispersion, stays the hybrid's. As a test of the cut, the change from r²SCAN+rVV10 to ωB97M-V in the barrier differs by 0.06 eV between cluster and slab, or 3% of that value.", "zero_point_terms": "They are harmonic, from the vibrations of 14 atoms at and around the reacting bonds, with all the others held. Each is for r²SCAN+rVV10's own states, and needn't suit a method whose value is between others.", "warnings": "The optimiser's points go through the program's interface for dynamics, which can warn of a trajectory's energy whenever the search jumps to an unrelated structure. A real change of electronic state at a given structure shows against its single point, and is then listed as a doubt."}, "known_errors": ["This sort of step missed our check against measurements. Against 4 measured apparent activation energies, of silanes with silica's OH and of water with Al–CH₃, with zero-point terms added, r²SCAN+rVV10 was off by 0.27 eV on average (31% of their mean size), and too low in 2. On the same structures the error was 0.26 eV (30%) in HSE06-D3(BJ), 0.28 eV (33%) in rev-vdW-DF2, 0.48 eV (56%) in RPBE. Of 5 differences over 0.3 eV between those cases, r²SCAN+rVV10 had the right sign in 3, and was off by 0.45 eV (55%) on average. One reference was measured in supercritical CO₂, and one is our slope through two measured rates. No barrier of a metal precursor, or on a nitride, was checked. As a rough test of energies, one molecule's ligand exchanges in r²SCAN+rVV10 released this share of a whole cycle's measured heat, which includes the film's condensation: 72% for Al₂O₃.", "In 97 random steps of this kind, searched with one potential, a second search with twice the tries found a path more than 0.1 eV lower, or one with no barrier, in 16, where barriers averaged 0.9 eV. Three slower ones hadn't ended, and neither search can find a mechanism that wasn't among its routes.", "On our structures, mostly of non-metals, VASP's single points repeated 133 of r²SCAN+rVV10's barriers to 0.008 eV on average (1% of their mean size), and 159 reaction energies to 0.012 eV (1%). A finer k-mesh moved such values by under 0.01 eV on average (under 1%), and by 0.17 eV at most.", "Energies are electronic ones, extrapolated to no smearing, with no zero-point, thermal or entropy terms and no spin–orbit coupling. They hold for this slab and coverage, and the slab's size wasn't varied for this case."], "reacting_bonds": {"site_and_mechanism": "at an NH bonded to two Si, whose proton is passed on by an NH₂ bonded to one Si", "bonds_to_form": ["H158–H162", "Si159–N101", "H125–N152"], "bonds_to_break": ["N152–H158", "Si159–H162", "N101–H125"]}, "outcome": "One saddle was found on the path.", "values": [{"quantity": "barrier", "definition": "The energy of the saddle less that of the surface before the step.", "eV": {"r²SCAN+rVV10": 2.12, "CCSD(T) on a cluster": 2.33, "HSE06-D3(BJ)": 2.14, "rev-vdW-DF2": 2.12, "RPBE": 2.46, "ωB97M-V": 2.31}, "agreement": "The slab's 4 methods with dispersion span 0.19 eV, or 9% of r²SCAN+rVV10's value.", "zero_point_term_to_add_eV": {"r²SCAN+rVV10": -0.04}}, {"quantity": "reverse barrier", "definition": "The energy of the saddle less that of the path's end.", "eV": {"r²SCAN+rVV10": 2.12, "CCSD(T) on a cluster": 2.41, "HSE06-D3(BJ)": 2.14, "rev-vdW-DF2": 2.11, "RPBE": 2.2, "ωB97M-V": 2.37}, "agreement": "The slab's 4 methods with dispersion span 0.26 eV, or 12% of r²SCAN+rVV10's value.", "zero_point_term_to_add_eV": {"r²SCAN+rVV10": 0.1}}, {"quantity": "reaction energy", "definition": "The energy of the products apart less that of the surface before the step. It's negative where the step releases energy. The surface after was relaxed from this path's end, and may not be in its lowest form.", "eV": {"r²SCAN+rVV10": 0.06, "CCSD(T) on a cluster": 0.0, "HSE06-D3(BJ)": 0.08, "rev-vdW-DF2": 0.07, "RPBE": 0.23, "ωB97M-V": 0.02}, "agreement": "The slab's 4 methods with dispersion agree on the sign, and span 0.06 eV. RPBE, without dispersion, has the same sign as r²SCAN+rVV10.", "zero_point_term_to_add_eV": {"r²SCAN+rVV10": -0.2}}, {"quantity": "reaction energy before anything leaves", "definition": "The energy of the path's end less that of the surface before the step.", "eV": {"r²SCAN+rVV10": 0.0, "CCSD(T) on a cluster": -0.08, "HSE06-D3(BJ)": 0.0, "rev-vdW-DF2": 0.01, "RPBE": 0.26, "ωB97M-V": -0.06}, "agreement": "The slab's 4 methods with dispersion lie on both sides of zero, and span 0.07 eV.", "zero_point_term_to_add_eV": {"r²SCAN+rVV10": -0.14}}, {"quantity": "desorption energy of what leaves", "definition": "The energy of the products apart less that of the path's end. It includes the surface's relaxation afterwards, and no barrier to it was searched for.", "eV": {"r²SCAN+rVV10": 0.06, "CCSD(T) on a cluster": 0.08, "HSE06-D3(BJ)": 0.08, "rev-vdW-DF2": 0.06, "RPBE": -0.02, "ωB97M-V": 0.08}, "agreement": "The slab's 4 methods with dispersion agree on the sign, and span 0.02 eV.", "zero_point_term_to_add_eV": {"r²SCAN+rVV10": -0.06}}], "rate_constants": {"about": "log₁₀ of rates in s⁻¹ over one saddle at one site, by harmonic transition-state theory. Each takes its method's energies, and r²SCAN+rVV10's quantum vibrations of the atoms that the zero-point terms cover, with those under 50 cm⁻¹ raised to that. The spread is that of the methods with dispersion. It isn't the whole error, since tunnelling, other paths, anharmonic motion and the other atoms' entropy are left out. None is given where a barrier is too low for the theory, or from a molecule that the method binds by under 3kT. They haven't been checked against measurements, and aren't rates of growth or etching.", "tables": [{"of": "From the surface before the step over the saddle.", "rates": [{"celsius": 100, "log10_per_second": {"r²SCAN+rVV10": -16.5, "CCSD(T) on a cluster": -19.2, "HSE06-D3(BJ)": -16.7, "rev-vdW-DF2": -16.5, "RPBE": -21.0, "ωB97M-V": -19.0}, "spread_in_decades": 2.7}, {"celsius": 200, "log10_per_second": {"r²SCAN+rVV10": -10.6, "CCSD(T) on a cluster": -12.8, "HSE06-D3(BJ)": -10.8, "rev-vdW-DF2": -10.6, "RPBE": -14.2, "ωB97M-V": -12.6}, "spread_in_decades": 2.2}, {"celsius": 300, "log10_per_second": {"r²SCAN+rVV10": -6.8, "CCSD(T) on a cluster": -8.6, "HSE06-D3(BJ)": -6.9, "rev-vdW-DF2": -6.8, "RPBE": -9.7, "ωB97M-V": -8.4}, "spread_in_decades": 1.8}, {"celsius": 400, "log10_per_second": {"r²SCAN+rVV10": -4.1, "CCSD(T) on a cluster": -5.6, "HSE06-D3(BJ)": -4.2, "rev-vdW-DF2": -4.1, "RPBE": -6.6, "ωB97M-V": -5.5}, "spread_in_decades": 1.5}]}]}, "notes": ["A separate search over sites and conformers found no product of this equation alone that lies more than 0.05 eV below this path's."], "states": {"about": "All of these are r²SCAN+rVV10's, unless a key names another method. An atom's number is its place in the cell, and a bonded neighbour is any atom within about 1.3 times the sum of the covalent radii, which at a saddle can be a mere contact. Energies count from the surface before the step, with any arriving gas far away. An imaginary wavenumber is from DFT's curvature along a direction that the optimiser's model gave, so its size is a lower limit. Stiff vibrations are the harmonic ones above 1300 cm⁻¹, of the atoms around the reacting bonds alone. A slab's gap and edges are those of the whole thin slab at its k-points, surface states and underside included, so they aren't the material's own. Where a molecule has no bound empty level, its LUMO is a state of its box. The dipole is the whole cell's, and is positive where its positive end is on top.", "in_order": [{"state": "the surface before the step", "is": "a minimum", "energy_eV": 0.0, "lengths_Å": {"H158–H162": 2.87, "Si159–N101": 3.83, "H125–N152": 2.68, "N152–H158": 1.01, "Si159–H162": 1.49, "N101–H125": 1.02}, "stiff_vibrations_per_cm": [1542, 2156, 2179, 2205, 3430, 3490, 3527, 3621], "bonded_neighbours_Å": {"N101": "H125 1.02, Si65 1.71, Si89 1.71", "H125": "N101 1.02", "N152": "H158 1.01, H155 1.01, Si93 1.73", "H158": "N152 1.01", "Si159": "H160 1.49, H161 1.49, H162 1.49, N134 1.71", "H162": "Si159 1.49"}, "bader_charges_e": {"N101": -2.01, "H125": 0.39, "N152": -1.56, "H158": 0.4, "Si159": 2.92, "H162": -0.72}, "gap_eV": {"r²SCAN+rVV10": 3.91, "HSE06-D3(BJ)": 4.4}, "band_edges_from_the_vacuum_eV": {"r²SCAN+rVV10": {"highest_filled": -4.54, "lowest_empty": -0.63}, "HSE06-D3(BJ)": {"highest_filled": -5.13, "lowest_empty": -0.73}}, "dipole_e_Å": 0.51}, {"state": "the path's start", "is": "a minimum", "energy_eV": 0.0, "lengths_Å": {"H158–H162": 3.85, "Si159–N101": 3.82, "H125–N152": 2.68, "N152–H158": 1.01, "Si159–H162": 1.49, "N101–H125": 1.02}}, {"state": "the saddle", "is": "a saddle", "energy_eV": 2.12, "lengths_Å": {"H158–H162": 0.85, "Si159–N101": 1.91, "H125–N152": 1.01, "N152–H158": 1.51, "Si159–H162": 1.73, "N101–H125": 2.61}, "angles_deg": {"N152–H158–H162": 174, "Si159–H162–H158": 97, "H162–Si159–N101": 83, "H125–N101–Si159": 75, "H158–N152–H125": 99, "N101–H125–N152": 101}, "imaginary_wavenumber_per_cm": 369, "stiff_vibrations_per_cm": [1519, 1545, 1909, 2126, 2721, 3489, 3591, 3596], "bonded_neighbours_Å": {"N101": "Si89 1.73, Si65 1.74, Si159 1.91", "H125": "N152 1.01", "N152": "H155 1.01, H125 1.01, Si93 1.76", "H158": "H162 0.85", "Si159": "H161 1.49, H160 1.53, H162 1.73, N134 1.72, N101 1.91", "H162": "H158 0.85, Si159 1.73"}, "bader_charges_e": {"N101": -2.36, "H125": 0.4, "N152": -1.47, "H158": 0.28, "Si159": 2.98, "H162": -0.4}, "gap_eV": {"r²SCAN+rVV10": 3.79, "HSE06-D3(BJ)": 4.3}, "dipole_e_Å": 0.52}, {"state": "the path's end", "is": "a minimum", "energy_eV": 0.0, "lengths_Å": {"H158–H162": 0.74, "Si159–N101": 1.76, "H125–N152": 1.01, "N152–H158": 3.09, "Si159–H162": 4.3, "N101–H125": 2.58}, "stiff_vibrations_per_cm": [1557, 2171, 2258, 3524, 3532, 3623, 4373], "bonded_neighbours_Å": {"N101": "Si65 1.74, Si89 1.74, Si159 1.76", "H125": "N152 1.01", "N152": "H155 1.01, H125 1.01, Si93 1.73", "H158": "H162 0.74", "Si159": "H160 1.48, H161 1.49, N134 1.74, N101 1.76", "H162": "H158 0.74"}, "bader_charges_e": {"N101": -2.41, "H125": 0.38, "N152": -1.55, "H158": 0.02, "Si159": 3.01, "H162": -0.02}, "gap_eV": {"r²SCAN+rVV10": 3.99, "HSE06-D3(BJ)": 4.46}, "dipole_e_Å": 0.55}, {"state": "the surface after the step", "is": "a minimum", "lengths_Å": {"Si159–N101": 1.76, "H125–N152": 1.01, "N101–H125": 2.58}, "stiff_vibrations_per_cm": [1556, 2172, 2262, 3525, 3531, 3622], "bonded_neighbours_Å": {"N101": "Si65 1.74, Si89 1.74, Si159 1.76", "H125": "N152 1.01", "N152": "H155 1.01, H125 1.01, Si93 1.73", "Si159": "H160 1.47, H161 1.49, N134 1.74, N101 1.76"}, "bader_charges_e": {"N101": -2.41, "H125": 0.38, "N152": -1.55, "Si159": 3.01}, "gap_eV": {"r²SCAN+rVV10": 3.92, "HSE06-D3(BJ)": 4.4}, "band_edges_from_the_vacuum_eV": {"r²SCAN+rVV10": {"highest_filled": -4.49, "lowest_empty": -0.58}, "HSE06-D3(BJ)": {"highest_filled": -5.08, "lowest_empty": -0.68}}, "dipole_e_Å": 0.55}, {"state": "the leaving gas", "is": "a molecule of H₂", "lengths_Å": {"H158–H162": 0.74}, "stiff_vibrations_per_cm": [4427], "bonded_neighbours_Å": {"H158": "H162 0.74", "H162": "H158 0.74"}, "bader_charges_e": {"H158": 0.0, "H162": 0.0}, "homo_lumo_gap_eV": {"r²SCAN+rVV10": 10.91, "HSE06-D3(BJ)": 11.49}}]}, "structures": {"about": "Positions in Å of the reacting groups and the atoms that hold them, with the vacuum along +z. The slab is periodic in its plane, so two bonded atoms may be printed a cell apart. The minima and saddles are r²SCAN+rVV10's.", "the path's start": "Si65 5.08 9.18 11.55; Si89 3.90 11.63 13.02; Si93 7.72 8.96 13.02; N101 4.56 10.06 12.93; H125 4.21 9.42 13.64; N134 1.99 8.93 14.43; N152 6.72 8.89 14.43; H155 6.09 9.66 14.59; H158 7.22 8.64 15.28; Si159 2.34 9.52 16.00; H160 2.20 8.40 16.97; H161 1.44 10.62 16.43; H162 3.73 10.04 16.12", "the saddle": "Si65 5.03 9.19 11.64; Si89 3.92 11.59 13.03; Si93 7.80 8.98 12.99; N101 4.47 9.94 13.10; H125 6.51 9.98 14.73; N134 2.16 9.08 14.37; N152 6.93 9.08 14.52; H155 7.49 8.76 15.31; H158 5.69 8.25 14.34; Si159 3.86 9.06 14.68; H160 3.74 7.93 15.71; H161 4.43 10.08 15.61; H162 4.96 7.83 14.17", "the path's end": "Si65 5.06 9.18 11.60; Si89 3.91 11.62 13.01; Si93 7.76 8.98 13.03; N101 4.51 9.99 13.03; H125 6.43 9.90 14.76; N134 2.22 9.02 14.37; N152 6.84 9.01 14.49; H155 7.29 8.58 15.28; H158 5.84 6.84 16.46; Si159 3.96 9.09 14.43; H160 4.43 7.70 14.55; H161 4.38 9.84 15.65; H162 6.33 6.44 16.84"}, "run_times": ["search for the lowest product with the learned potential PET-MAD and D3(BJ), 2 runs (162 to 184 atoms): 675 to 1,170 s each on 16 vCPUs (AMD EPYC, Intel Xeon).", "first guesses at the step's saddles with the learned potential PET-MAD and D3(BJ), 2 runs (162 to 184 atoms): 615 to 1,298 s each on 16 vCPUs (AMD EPYC, Intel Xeon).", "relaxations with a learned potential, and not DFT, 2 runs (160 to 162 atoms): 15 to 53 s each on one shared H100.", "checks of the proposed structures with the learned potential PET-MAD and D3(BJ), 3 runs (162 to 184 atoms): 36 to 127 s each on 8 vCPUs (AMD EPYC, Intel Xeon).", "r²SCAN+rVV10 relaxation in our DFT code, with the learned potential PET-MAD choosing the steps, 8 runs (159 to 162 atoms): 32 to 59 s each on 16 vCPUs (AMD EPYC).", "r²SCAN+rVV10 single point in our DFT code, with a search for lower electronic states, 11 runs (159 to 162 atoms): 38 to 74 s each on 16 vCPUs (AMD EPYC).", "r²SCAN+rVV10 relaxation of a molecule in our DFT code, with the learned potential PET-MAD choosing the steps, 2 runs (2 to 25 atoms): 19 to 37 s each on 8 vCPUs (AMD EPYC).", "r²SCAN+rVV10 single point of a molecule in our DFT code, with a search for lower electronic states, 2 runs (2 to 25 atoms): 20 to 50 s each on 8 vCPUs (AMD EPYC, Intel Xeon).", "search for the step's paths with the learned potential PET-MAD and D3(BJ) (162 atoms): 4,239 s on 16 vCPUs (Intel Xeon).", "searches for saddles and their ends with a learned potential, and not DFT, 3 runs (162 atoms): 31 to 210 s each on one shared H100.", "turning groups about their bonds, with no energies: 4 s on 4 vCPUs (AMD EPYC).", "r²SCAN+rVV10 search for saddles and their ends in our DFT code, with the learned potential PET-MAD choosing the steps (162 atoms): 1,084 s on 16 vCPUs (AMD EPYC).", "rev-vdW-DF2 single point of a molecule in our DFT code, with a search for lower electronic states (2 atoms): 9 s on 8 vCPUs (AMD EPYC).", "RPBE single point of a molecule in our DFT code, with a search for lower electronic states (2 atoms): 8 s on 8 vCPUs (Intel Xeon).", "HSE06-D3(BJ) single point of a molecule in our DFT code, with a search for lower electronic states (2 atoms): 10 s on 8 vCPUs (AMD EPYC).", "ωB97M-V single point of a molecule in our DFT code, with a search for lower electronic states (2 atoms): 37 s on 8 vCPUs (Intel Xeon).", "rev-vdW-DF2 single point in our DFT code, with a search for lower electronic states (162 atoms): 35 s on 16 vCPUs (AMD EPYC).", "RPBE single point in our DFT code, with a search for lower electronic states (162 atoms): 29 s on 16 vCPUs (AMD EPYC).", "HSE06-D3(BJ) single point in our DFT code, with a search for lower electronic states (162 atoms): 13 s on one H200.", "ωB97M-V single point in our DFT code, with a search for lower electronic states (162 atoms): 26 s on one H200.", "rev-vdW-DF2 single points on 3 structures in our DFT code, with a search for lower electronic states (162 atoms): 138 s on 16 vCPUs (AMD EPYC).", "RPBE single points on 3 structures in our DFT code, with a search for lower electronic states (162 atoms): 72 s on 16 vCPUs (AMD EPYC).", "HSE06-D3(BJ) single points on 3 structures in our DFT code, with a search for lower electronic states (162 atoms): 42 s on one H200.", "ωB97M-V single points on 3 structures in our DFT code, with a search for lower electronic states (162 atoms): 63 s on one H200.", "r²SCAN+rVV10 force constants by finite differences in our DFT code, 4 runs (160 to 162 atoms): 448 to 589 s each on 16 vCPUs (AMD EPYC).", "r²SCAN+rVV10 force constants by finite differences in our DFT code (2 atoms): 33 s on 8 vCPUs (Intel Xeon).", "single points of a molecule or a capped cluster in HSE06-D3(BJ), ωB97M-V, r²SCAN+rVV10, in a triple-zeta basis, in our DFT code, 5 runs (2 to 24 atoms): 7 to 24 s each on 8 vCPUs (AMD EPYC, Intel Xeon).", "CCSD(T) of a molecule or a capped cluster in a triple-zeta basis, with MP2 in a quadruple-zeta one, in our DFT code, 4 runs (22 to 24 atoms): 153 to 199 s each on 16 vCPUs (AMD EPYC, Intel Xeon).", "CCSD(T) of a molecule or a capped cluster in a triple-zeta basis, with MP2 in a quadruple-zeta one, in our DFT code (2 atoms): 4 s on 8 vCPUs (Intel Xeon)."]}